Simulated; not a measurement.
{"formula": "HoCu3Mn4O12", "space_group": "Im-3", "property": "Bader charges", "method": {"name": "r²SCAN+U (U = 3 eV on Cu and 1.7 eV on Mn), with Bader's analysis of the density", "program": "our DFT code", "known_error": "In our tests on ten compounds of lanthanides with 4f in the core, our DFT code's charge on the lanthanide was 0.03 to 0.08 e higher than VASP's, and no other element's differed by more."}, "notes": ["A Bader charge is not an oxidation state: in a salt it's usually smaller, and in an alloy it also counts how the atoms share the space.", "Our own script averages the atoms' charges, and gives any maximum of the density on a bond between two like atoms of a non-metal or metalloid to those atoms.", "Electrons between the atoms, as in an electride, count as an atom's unless the density has a maximum there.", "The remaining notes are on the crystal's structure and ground state.", "Ho is calculated as trivalent, with its 4f electrons held in the core, so their moment and levels are left out. Its PAW file is pslibrary's, regenerated with an added f projector that was set by agreement with VASP.", "r²SCAN+U can choose the wrong magnetic order, or give one to a crystal that really has none."], "caution": "The crystal's structure or ground state is in some doubt; see the notes after the results.", "structure": {"cell": {"a": 7.251}, "sites": [["Ho", "2a", 0, 0, 0], ["Cu", "6b", 0, 0.5, 0.5], ["Mn", "8c", 0.25, 0.25, 0.25], ["O", "24g", 0, 0.1777, 0.2967]], "relaxed_in": "r²SCAN+U (U = 3 eV on Cu and 1.7 eV on Mn)", "starting_structure": "a calculated one from the Materials Project"}, "values": {"mean_charges_e": {"Ho": 2.22, "Cu": 1.22, "Mn": 1.98, "O": -1.15}, "mean_basin_volumes_Å3": {"Ho": 11.9, "Cu": 9.4, "Mn": 6.7, "O": 10.3}}, "ground_state": {"method": "r²SCAN+U", "program": "our DFT code", "energy_above_hull_meV_per_atom": 6, "magnetic_order_without_4f_moments": "ferrimagnetic"}, "notes_on_the_results": {"notes": ["The remaining notes are on the crystal's structure and ground state.", "The ground state's Fermi level lies about 0.6 eV above a gap of about 0.4 eV, with 1 electron between them for every 20 atoms.", "The crystal comes out as a metal with its U, which suits insulators: a U favours moments, and an order of charges or orbitals that would open a gap can be missed."]}, "run_times": {"this_property": ["Our DFT code, r²SCAN+U single point with Bader charges (20 atoms, 8×8×8 k-mesh, spin-polarised): 26 s on 16 vCPUs (AMD EPYC)."]}}